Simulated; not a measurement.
{"formula": "SrCu2O3", "space_group": "Cmmm", "property": "phonon spectrum", "method": {"name": "harmonic phonons by finite displacements in r²SCAN", "program": "The DFT code for the forces and phonopy 4.13 for the interpolation, with our own scripts for the force constants and sums", "known_error": "In our tests of r²SCAN on magnetic insulators, mostly with a U, the highest optical frequency at Γ, without any longitudinal shift, was typically 1% from the measured one and at worst 35% (17 crystals), and the entropy, which lacks the spins' part, up to 22% too low (4)."}, "notes": ["The force constants are from frozen waves at 9 distinct wavevectors, on a superlattice that is at least 10 Å across.", "In its magnetic state the force constants repeat in a cell 2 times the primitive one, in which modes are counted.", "The LO–TO splitting is from Born charges and ε∞ found by perturbation theory with PBEsol+U, on the crystal as relaxed in PBEsol+U, with a U of 7 eV on Cu, so the longitudinal modes and the highest frequency are less sure than the rest.", "The modes are counted in a larger cell than the crystal's primitive one, and each wave holds several of the crystal's own. So Γ, the zone's boundary and a wave that doubles the cell are here the larger cell's, and no frequency counts as the crystal's value at one of those.", "The sums over the modes are given whether or not the crystal survives to each temperature, and leave out anharmonicity, thermal expansion and the spins' part.", "An instability between the calculated wavevectors could be missed, as could a weak one to a uniform strain.", "The Debye temperature is that of a Debye spectrum with the same mean frequency, and can lie far from the usual one, which rests on the sound waves.", "Wavevectors q are in the reciprocal axes of the conventional cell.", "The remaining notes are on the crystal's structure and ground state.", "The measured crystal that matches it was made under high pressure, and may be only metastable at normal pressure.", "r²SCAN can choose the wrong magnetic order, or give one to a crystal that really has none."], "caution": "The crystal's structure or ground state is in some doubt; see the notes after the results.", "values": {"has_imaginary_modes": false, "highest_frequency_cm-1": 665, "dispersion_in_the_larger_cell_cm-1": {"(ζ, 0, 0)": {"ζ = 0": [0, 0, 0, 32, 92, 102, 123, 128, 135, 141, 148, 156, 165, 170, 189, 207, 209, 211, 211, 222, 244, 265, 272, 305, 310, 326, 491, 507, 526, 542, 549, 554, 563, 599, 601, 643], "ζ = 1/4*": [49, 74, 86, 99, 116, 123, 128, 135, 136, 148, 159, 162, 175, 184, 185, 193, 208, 214, 244, 249, 263, 266, 269, 287, 328, 338, 420, 455, 495, 497, 535, 542, 562, 590, 614, 626], "ζ = 1/2": [91, 91, 116, 117, 125, 125, 128, 129, 159, 160, 170, 170, 183, 187, 202, 202, 227, 229, 238, 238, 285, 291, 293, 296, 338, 339, 397, 397, 447, 449, 526, 529, 564, 567, 605, 606]}, "(0, ζ, 0)": {"ζ = 0": [0, 0, 0, 32, 92, 102, 123, 128, 135, 141, 148, 150, 165, 188, 189, 207, 209, 211, 211, 222, 244, 265, 272, 305, 307, 310, 491, 499, 507, 542, 549, 551, 554, 599, 643, 665], "ζ = 1/4*": [13, 30, 31, 53, 88, 95, 115, 136, 137, 139, 141, 149, 170, 187, 187, 193, 209, 210, 213, 222, 261, 267, 271, 302, 307, 307, 492, 498, 512, 536, 550, 553, 559, 593, 645, 661], "ζ = 1/2": [23, 23, 61, 61, 102, 102, 103, 103, 142, 142, 144, 144, 179, 179, 185, 185, 209, 209, 218, 218, 269, 269, 285, 285, 307, 307, 495, 495, 524, 524, 552, 552, 577, 577, 652, 652]}, "(0, 0, ζ)": {"ζ = 0": [0, 0, 0, 32, 92, 102, 127, 128, 135, 141, 148, 150, 170, 186, 189, 207, 209, 211, 211, 222, 244, 265, 305, 307, 310, 367, 491, 499, 507, 526, 542, 549, 554, 599, 601, 643], "ζ = 1/4*": [41, 54, 81, 81, 97, 109, 124, 125, 138, 144, 149, 162, 175, 205, 213, 221, 226, 234, 240, 242, 276, 286, 303, 313, 315, 370, 490, 497, 500, 526, 527, 548, 552, 568, 594, 632], "ζ = 1/2": [52, 83, 88, 95, 99, 106, 121, 121, 124, 145, 151, 166, 201, 214, 220, 227, 242, 251, 261, 262, 300, 300, 324, 327, 329, 354, 487, 496, 500, 524, 529, 545, 545, 551, 595, 629]}}, "density_of_states": {"bin_width_cm-1": 40, "percent_of_modes": [0, 3, 10, 15, 10, 10, 11, 8, 4, 0, 3, 4, 3, 9, 3, 5, 0]}, "mean_frequency_cm-1": 287, "mean_frequency_by_element_cm-1": {"Sr": 140, "Cu": 220, "O": 381}, "debye_temperature_of_the_mean_frequency_K": 551, "widest_gap_cm-1": 24, "branch_groups": [{"branches": 26, "range_cm-1": [0, 371], "kinetic_energy_percent": {"Cu": 42, "O": 35, "Sr": 23}}, {"branches": 10, "range_cm-1": [395, 665], "kinetic_energy_percent": {"O": 88, "Cu": 11}}], "zero_point_energy_meV_per_atom": 53.4, "vibrational_free_energy_meV_per_atom": {"50 K": 53, "100 K": 51, "200 K": 40, "298 K": 19, "600 K": -81, "1000 K": -272}, "vibrational_entropy_J_per_K_mol_atoms": {"50 K": 1.6, "100 K": 6.3, "200 K": 15.9, "298 K": 23.6, "600 K": 39.3, "1000 K": 51.7}, "isochoric_heat_capacity_J_per_K_mol_atoms": {"50 K": 3.8, "100 K": 10.2, "200 K": 17.5, "298 K": 20.7, "600 K": 23.7, "1000 K": 24.5}, "isochoric_specific_heat_at_298_K_J_per_g_K": 0.474, "mean_on_site_force_constant_N_per_m": {"Sr": 113, "Cu": 239, "O": 160}, "rms_displacement_along_one_axis_at_298_K_Å": {"Sr": 0.081, "Cu": 0.079, "O": 0.092}, "rms_displacement_along_one_axis_at_0_K_Å": {"Sr": 0.039, "Cu": 0.04, "O": 0.06}, "rms_displacement_by_axis_at_298_K_Å": {"Sr": {"a": 0.075, "b": 0.087, "c": 0.081}, "Cu": {"a": 0.062, "b": 0.062, "c": 0.105}, "O": {"a": 0.076, "b": 0.071, "c": 0.12}}}, "measured": ["Measured: Debye temperature 400 K (calorimetric, approximate value, low-temperature specific heat)."], "structure": {"cell": {"a": 3.92, "b": 11.526, "c": 3.504}, "sites": [["Sr", "2a", 0, 0, 0], ["Cu", "4j", 0, 0.3347, 0.5], ["O", "2c", 0.5, 0, 0.5], ["O", "4j", 0, 0.1703, 0.5]], "relaxed_in": "r²SCAN", "starting_structure": "a calculated one from the Materials Project"}, "ground_state": {"method": "r²SCAN", "program": "dft", "energy_above_hull_meV_per_atom": 8, "magnetic_order": "antiferromagnetic"}, "notes_on_the_results": {"notes": ["At Γ the optical modes are at 32, 92, 102, 123, 128, 135, 141, 148, 150, 165, 170, 189, 207, 209, 211, 211, 222, 244, 265, 272, 305, 307, 310, 491, 499, 507, 526, 542, 549, 554, 599, 601 and 643 cm⁻¹. That is without the field of a longitudinal wave, with which the highest is 665 cm⁻¹.", "On the zone's boundary, where a wave doubles the cell, the lowest mode at each point is 23 cm⁻¹ at q = (0, 1/2, 0), 52 cm⁻¹ at q = (0, 0, 1/2), 65 cm⁻¹ at q = (0, 1/2, 1/2), 91 cm⁻¹ at q = (1/2, 0, 0), 92 cm⁻¹ at q = (1/2, 1/2, 0), 94 cm⁻¹ at q = (1/2, 1/2, 1/2) and 97 cm⁻¹ at q = (1/2, 0, 1/2). The softest has 43% of its kinetic energy on Cu, 37% on Sr and 20% on O, and moves the atoms mostly along c. O moves furthest.", "The forces are those of its calculated antiferromagnetic order at 0 K.", "The dispersion's lines are in the reciprocal axes of the conventional cell, and run from Γ up to the wave that doubles the cell in which modes are counted, so each point also has the modes that are folded onto it. A point with * is interpolated, which is least sure for the lowest branches, and can make a real mode imaginary. At ζ = 0 the longitudinal modes have their shift for that direction.", "The remaining notes are on the crystal's structure and ground state.", "The crystal's relaxation began in space group Pmmn with 12 atoms in the primitive cell, and ended within 0.03 Å of the higher symmetry of space group Cmmm.", "Without a U, the gap in r²SCAN of a compound with moments on an open d shell can be several times too narrow."]}, "run_times": {"this_property": ["r²SCAN single point, 55 runs (spin-polarised): from 14 s (24 atoms, 72 k-points) to 76 s (48 atoms, 36 k-points) on 16 vCPUs, summing to 41 min.", "r²SCAN single point, 18 runs (96 atoms, 18 k-points, spin-polarised): 69 s to 1.9 min each on 16 vCPUs (AMD EPYC), summing to 29 min.", "PBEsol+U single point, 4 runs (24 atoms, spin-polarised): from 12 s (16 k-points, light settings) to 24 s (30 k-points) on 4 vCPUs (AMD EPYC), summing to 70 s.", "PBEsol+U search for the lowest filling of the orbitals, 2 runs (24 atoms, spin-polarised, light settings): 11 s (12 k-points) and 23 s (8 k-points) on 4 vCPUs (AMD EPYC).", "PBEsol+U relaxation, 2 runs (24 atoms, spin-polarised): 15 s (112 k-points, 2 steps) and 16 s (30 k-points, 7 steps) on 16 vCPUs (AMD EPYC).", "PBEsol+U single point with band energies, 5 runs (24 atoms, 112 k-points, spin-polarised): from 20 s (bands at 20 k-points) to 35 s (bands at 92 k-points) on 16 vCPUs (AMD EPYC), summing to 2.5 min.", "PBEsol+U DFPT permittivity and Born charges with their ground state (24 atoms, 72 k-points, 576-point k-mesh for the field's response in a reduced basis, spin-polarised): 12 min on 32 vCPUs (AMD EPYC).", "phonopy, phonon spectrum and thermal properties from given force constants (12 atoms): 3 s on 4 vCPUs (AMD EPYC).", "phonopy, phonon density of states from given force constants (12 atoms): 2 s on 4 vCPUs (AMD EPYC).", "phonopy, phonon dispersion from given force constants (12 atoms): 1 s on 4 vCPUs (AMD EPYC).", "Together these used 26 vCPU-hours."]}}